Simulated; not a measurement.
{"formula": "Y6Sn2SbSe3", "space_group": "C2/m", "property": "Mössbauer parameters", "of": {"nucleus": "121Sb"}, "method": {"name": "r²SCAN+rVV10", "program": "dft", "known_error": "In our tests its isomer shifts missed 16 measured ones by 0.5 mm/s on average, and its quadrupole couplings missed 83 measured ones of various elements, three of them Sb's, by 10% in the median."}, "notes": ["The parameters are for atoms at rest. Velocities are for the γ ray of 37.13 keV. The coupling is eQVzz, for the ground level's tabulated quadrupole moment Q of −543 mb (Stone, IAEA, INDC(NDS)-0833, 2021).", "The isomer shift is against InSb, from the density at the nucleus by a straight line that is fitted to the measured shifts of 16 sites. In our tests that line put InSb itself at +0.47 mm/s, and not at zero. How well it ranks similar crystals hasn't been tested.", "Spin–orbit coupling is left out, which can move the gradients at and beside Sn and Sb. In our tests it moved some heavy elements' by next to nothing, and Bi's in Bi₂Se₃ by over half."], "caution": "Some of these results are doubtful; see the notes after them.", "structure": {"cell": {"a": 18.461, "b": 4.242, "c": 8.466, "beta": 103.04}, "sites": [["Y", "4i", 0.1657, 0, 0.5857], ["Y", "4i", 0.1687, 0, 0.0833], ["Y", "4i", 0.4992, 0, 0.7448], ["Sn", "4i", 0.3331, 0, 0.6666], ["Sb", "2a", 0, 0, 0], ["Se", "2c", 0, 0, 0.5], ["Se", "4i", 0.3347, 0, 0.1663]], "relaxed_in": "r²SCAN+rVV10", "starting_structure": "a calculated one from the Alexandria database"}, "values": {"sites": {"Sb": {"isomer_shift_mm_per_s": 1.63, "quadrupole_coupling_mm_per_s": -1.18, "Vzz_1e21_V_per_m2": 2.7, "asymmetry": 0.33, "Vzz_axis": "at 53° to its shortest bond (to Y)"}}}, "ground_state": {"method": "r²SCAN+rVV10", "program": "dft", "energy_above_hull_meV_per_atom": 23, "magnetic_order": "none"}, "notes_on_the_results": {"notes": ["At Sb, a coarser mesh of k-points changes the quadrupole coupling by 0.08 mm/s.", "By Löwdin's projections, Sb's valence shell holds 1.49 s and 3.98 p electrons, of which the p orbital along the axis of Vzz holds 1.34 electrons, and the two across it 1.32 each on average. These counts move charge from anions to cations, so they compare only between sites with like neighbours, and to about 0.03 electron. In our tests an imbalance of under 0.2 electron followed the gradient poorly. In a few test crystals an s electron was worth about −19 mm/s of shift, and a p electron +1."]}, "run_times": {"this_property": ["r²SCAN+rVV10 single point with electric field gradients, 2 runs (12 atoms): 20 s (288 k-points) and 30 s (648 k-points) on 16 vCPUs (AMD EPYC).", "r²SCAN+rVV10 single point (12 atoms, 288 k-points): 25 s on 16 vCPUs (AMD EPYC).", "Together these used 20 vCPU-minutes."]}}